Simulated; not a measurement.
{"formula": "CaNi2Zn9", "space_group": "P6/mmm", "property": "relaxed structure and formation energy", "method": {"name": "r²SCAN", "program": "dft", "known_error": "On alloys and other crystals with few anions or none in our tests, it missed measured formation enthalpies by 0.05 eV per atom and volumes by 1.5% on average. Its competing phases and elements may have used any of our builds. Put on one zero, their energies agreed within 0.13 meV per atom in nine of ten, but about one magnetic run in fifty ended in another state."}, "notes": ["A learned potential took the relaxation's first steps, and DFT finished it. No distortion of lower symmetry was looked for, except any that an order of spins or orbitals brings, so the crystal may be unstable against one.", "The hull is built from a list of measured and predicted phases of these elements, in the same method. Most of those were relaxed by a learned potential and then loosely by DFT, which in a few left the potential's cell as it was.", "In our tests the cohesive energies of 22 transition metals missed by 0.4 eV per atom on average, and a compound carries its elements' errors in proportion.", "The states at the Fermi level are averaged over about 0.1 eV.", "A label such as Zn1 counts that element's sites, in the structure's order.", "The formation energy is relative to fcc Ca, ferromagnetic fcc Ni and hcp Zn."], "values": {"formation_energy_eV_per_atom": -0.135, "energy_above_hull_meV_per_atom": 129, "cohesive_energy_eV_per_atom": 2.19, "band_gap_eV": 0.0, "states_at_fermi_level_per_eV_per_atom": 0.4, "unenhanced_sommerfeld_coefficient_mJ_per_K2_per_mol_of_atoms": 0.94, "density_g_per_cm3": 6.86, "volume_Å3_per_atom": 15.03, "magnetic_order": "none", "dimensions_of_bonding": 3, "is_polar": false, "nearest_neighbours_Å": {"Ni–Zn": 2.39, "Ca–Ca": 3.04}, "neighbours": {"Ca": "2 Ca at 3.04 Å and 12 Zn at 3.15 Å", "Ni": "9 Zn (3 at 2.39 and 6 at 2.52 Å)", "Zn1": "2 Ni at 2.39 Å (180° apart) and 10 Zn (8 at 2.70 and 2 at 3.04 Å) [distorted cuboctahedron]", "Zn2": "2 Ni at 2.52 Å, 8 Zn (4 at 2.70, 2 at 2.76 and 2 at 3.04 Å) and 2 Ca at 3.15 Å"}, "shortest_distances_of_other_pairs_Å": {"Ni–Ni": 3.04}, "lowest_mixture_of_other_formulas": [{"formula": "Ca2Ni3Zn14", "space_group": "R-3m", "share_of_atoms": 0.766, "formation_energy_eV_per_atom": -0.284, "structure_is_from": "our own calculations"}, {"formula": "Ni16Zn53", "space_group": "Cmce", "share_of_atoms": 0.197, "formation_energy_eV_per_atom": -0.201, "structure_is_from": "the Materials Project"}, {"formula": "Ca4Zn51", "space_group": "R-3", "share_of_atoms": 0.037, "formation_energy_eV_per_atom": -0.196, "structure_is_from": "the Materials Project"}], "energy_above_that_mixture_meV_per_atom": 129}, "structure": {"cell": {"a": 8.275, "c": 3.042}, "sites": [["Ca", "1a", 0, 0, 0], ["Ni", "2c", "1/3", "2/3", 0], ["Zn", "3f", 0.5, 0, 0], ["Zn", "6m", 0.1928, 0.3856, 0.5]], "relaxed_in": "r²SCAN", "before_relaxation": {"source": "a calculated one from the Alexandria database", "space_group": "P6/mmm", "cell": {"a": 8.162, "c": 3.398}, "sites": [["Ca", "1a", 0, 0, 0], ["Ni", "2c", "1/3", "2/3", 0], ["Zn", "3f", 0.5, 0, 0], ["Zn", "6m", 0.1974, 0.3948, 0.5]]}}, "notes_on_the_results": {"notes": ["Another structure of this formula, one from Alexandria in space group I4_1/amd, lies 107 meV per atom below the crystal. That structure has a formation energy of −0.243 eV per atom and 14.7 Å³ per atom, and is listed with 24 atoms in its primitive cell. On its own mesh of k-points, that structure's gap is zero in r²SCAN.", "No lower state came from starting with parallel or opposed spins."]}, "run_times": {"relaxation_and_ground_state": ["The learned potential PET-OMat, first guess at the structure, which DFT may not use (12 atoms): 11 s on 4 vCPUs (AMD EPYC).", "r²SCAN single point, 8 runs (12 atoms): from 10 s (63 k-points, spin-polarised) to 32 s (300 k-points, spin-polarised, light settings) on 4 vCPUs (Intel Xeon), summing to 2.3 min.", "r²SCAN single point, 3 runs (24 atoms, spin-polarised, light settings): from 10 s (150 k-points) to 47 s (216 k-points) on 16 vCPUs (Intel Xeon), summing to 69 s.", "r²SCAN relaxation, 2 runs (12 atoms): 11 s (300 k-points, 5 steps) and 21 s (275 k-points, 8 steps) on 16 vCPUs.", "r²SCAN single point with band energies (12 atoms, 325 k-points, bands at 128 k-points): 13 s on 16 vCPUs (Intel Xeon).", "Together these used 40 vCPU-minutes."]}}